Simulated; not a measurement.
{"formula": "NaCaIrH6", "space_group": "F-43m", "property": "phonon spectrum", "method": {"name": "harmonic phonons by finite displacements in r²SCAN", "program": "The DFT code for the forces and phonopy 4.13 for the interpolation, with our own scripts for the force constants and sums", "known_error": "In our tests of r²SCAN on insulators without moments, the highest optical frequency at Γ, without any longitudinal shift, was typically 1.3% from the measured one (91 crystals) and the entropy at 298 K 1.2% (62), with nine in ten within about 6 and 4%, but one soft polar mode was 30% too low."}, "notes": ["The force constants are from frozen waves at 8 distinct wavevectors, on a superlattice that is at least 20 Å across.", "The LO–TO splitting is from Born charges and ε∞ found by perturbation theory with r²SCAN.", "The sums over the modes are given whether or not the crystal survives to each temperature, and leave out anharmonicity and thermal expansion.", "An instability between the calculated wavevectors could be missed, as could a weak one to a uniform strain.", "The Debye temperature is that of a Debye spectrum with the same mean frequency, and can lie far from the usual one, which rests on the sound waves.", "The dispersion's lines are in the reciprocal axes of the conventional cell, and run from Γ up to the wave that doubles the primitive cell. At ζ = 0 the longitudinal modes have their shift for that direction.", "The values leave out spin–orbit coupling.", "The remaining notes are on the crystal's structure and ground state.", "The gap in r²SCAN is typically 20 to 30% too narrow, by our tests.", "With spin–orbit coupling a gap in r²SCAN is usually too narrow, so it needn't be nearer the real one than the gap without."], "structure": {"cell": {"a": 7.175}, "sites": [["Na", "4a", 0, 0, 0], ["Ca", "4b", 0.5, 0.5, 0.5], ["Ir", "4c", 0.25, 0.25, 0.25], ["H", "24g", 0.0177, 0.25, 0.25]], "relaxed_in": "r²SCAN", "starting_structure": "a calculated one from the Materials Project"}, "values": {"has_imaginary_modes": false, "highest_frequency_cm-1": 2093, "optical_frequencies_at_gamma_cm-1": [163, 163, 163, 186, 186, 186, 416, 416, 416, 837, 837, 837, 873, 873, 873, 930, 930, 930, 1758, 1758, 1758, 2069, 2069, 2093], "frequencies_at_zone_boundary_cm-1": {"L": [70, 70, 120, 168, 168, 176, 176, 179, 221, 443, 453, 453, 828, 828, 837, 867, 876, 876, 924, 924, 934, 1718, 1718, 1840, 2076, 2076, 2087], "X": [92, 92, 123, 138, 138, 143, 197, 197, 257, 422, 477, 477, 824, 824, 840, 871, 874, 874, 926, 926, 926, 1756, 1756, 1764, 2070, 2081, 2089]}, "dispersion_cm-1": {"(ζ, 0, 0)": {"ζ = 0": [0, 0, 0, 163, 163, 183, 186, 186, 237, 416, 416, 416, 837, 837, 841, 873, 873, 873, 930, 930, 931, 1758, 1758, 1823, 2069, 2069, 2093], "ζ = 1/2": [59, 59, 90, 153, 153, 165, 191, 191, 245, 419, 447, 447, 830, 830, 840, 872, 874, 874, 928, 928, 928, 1757, 1757, 1795, 2069, 2079, 2089], "ζ = 1": [92, 92, 123, 138, 138, 143, 197, 197, 257, 422, 477, 477, 824, 824, 840, 871, 874, 874, 926, 926, 926, 1756, 1756, 1764, 2070, 2081, 2089]}, "(ζ, ζ, 0)": {"ζ = 0": [0, 0, 0, 163, 163, 183, 186, 186, 237, 416, 416, 416, 837, 837, 841, 873, 873, 873, 930, 930, 931, 1758, 1758, 1823, 2069, 2069, 2093], "ζ = 1/2": [72, 84, 106, 149, 164, 171, 179, 195, 230, 444, 451, 451, 828, 832, 834, 870, 873, 876, 924, 927, 931, 1717, 1758, 1812, 2077, 2077, 2087], "ζ = 1": [92, 92, 123, 138, 138, 143, 197, 197, 257, 422, 477, 477, 824, 824, 840, 871, 874, 874, 926, 926, 926, 1756, 1756, 1764, 2070, 2081, 2089]}, "(ζ, ζ, ζ)": {"ζ = 0": [0, 0, 0, 163, 163, 183, 186, 186, 237, 416, 416, 416, 837, 837, 841, 873, 873, 873, 930, 930, 931, 1758, 1758, 1823, 2069, 2069, 2093], "ζ = 1/4": [48, 48, 82, 164, 164, 181, 182, 182, 230, 430, 434, 434, 833, 833, 839, 870, 875, 875, 927, 927, 932, 1738, 1738, 1831, 2073, 2073, 2090], "ζ = 1/2": [70, 70, 120, 168, 168, 176, 176, 179, 221, 443, 453, 453, 828, 828, 837, 867, 876, 876, 924, 924, 934, 1718, 1718, 1840, 2076, 2076, 2087]}}, "density_of_states": {"bin_width_cm-1": 200, "percent_of_modes": [29, 5, 11, 0, 33, 0, 0, 0, 9, 2, 11]}, "mean_frequency_cm-1": 819, "mean_frequency_by_element_cm-1": {"Na": 173, "Ca": 183, "Ir": 123, "H": 1149}, "debye_temperature_of_the_mean_frequency_K": 1571, "widest_gap_cm-1": 783, "branch_groups": [{"branches": 3, "range_cm-1": [0, 123], "kinetic_energy_percent": {"Ir": 88}}, {"branches": 5, "range_cm-1": [138, 210], "kinetic_energy_percent": {"Na": 52, "Ca": 43}}, {"branches": 1, "range_cm-1": [221, 257], "kinetic_energy_percent": {"Ca": 65, "Na": 30}}, {"branches": 3, "range_cm-1": [416, 477], "kinetic_energy_percent": {"H": 99}}, {"branches": 3, "range_cm-1": [824, 841], "kinetic_energy_percent": {"H": 100}}, {"branches": 3, "range_cm-1": [867, 876], "kinetic_energy_percent": {"H": 100}}, {"branches": 3, "range_cm-1": [924, 934], "kinetic_energy_percent": {"H": 99}}, {"branches": 3, "range_cm-1": [1717, 1840], "kinetic_energy_percent": {"H": 99}}, {"branches": 3, "range_cm-1": [2069, 2093], "kinetic_energy_percent": {"H": 100}}], "zero_point_energy_meV_per_atom": 152.3, "vibrational_free_energy_meV_per_atom": {"50 K": 152, "100 K": 151, "200 K": 144, "298 K": 132, "600 K": 72, "1000 K": -50}, "vibrational_entropy_J_per_K_mol_atoms": {"50 K": 1.2, "100 K": 4.2, "200 K": 9.4, "298 K": 13.7, "600 K": 24.1, "1000 K": 34.1}, "isochoric_heat_capacity_J_per_K_mol_atoms": {"50 K": 2.6, "100 K": 5.9, "200 K": 9.3, "298 K": 12.1, "600 K": 17.8, "1000 K": 21.3}, "isochoric_specific_heat_at_298_K_J_per_g_K": 0.417, "mean_on_site_force_constant_N_per_m": {"Na": 43, "Ca": 87, "Ir": 560, "H": 98}, "rms_displacement_along_one_axis_at_298_K_Å": {"Na": 0.119, "Ca": 0.094, "Ir": 0.079, "H": 0.162}, "rms_displacement_along_one_axis_at_0_K_Å": {"Na": 0.067, "Ca": 0.051, "Ir": 0.032, "H": 0.14}}, "ground_state": {"method": "r²SCAN", "program": "dft", "energy_above_hull_meV_per_atom": 0, "magnetic_order": "none"}, "notes_on_the_results": {"notes": ["The optical frequencies at Γ are without the shift of the longitudinal modes, which takes none above the highest.", "The zone's boundary is listed only where a wave doubles the cell. The softest mode there has 86% of its kinetic energy on Ir, and moves the atoms mostly across the wavevector."]}, "run_times": {"this_property": ["r²SCAN single point, 5 runs (9 atoms, 256 k-points): 6 to 17 s each on 4 vCPUs (AMD EPYC), summing to 62 s.", "r²SCAN single point, 50 runs: from 9 s (18 atoms, 128 k-points) to 20 s (36 atoms, 64 k-points) on 16 vCPUs (AMD EPYC), summing to 12 min.", "r²SCAN DFPT permittivity and Born charges with their ground state (9 atoms, 5×5×5 k-mesh, further k-points of its own for the field's response): 11 s on 4 vCPUs (AMD EPYC).", "phonopy, phonon spectrum and thermal properties from given force constants (9 atoms): 2 s on 4 vCPUs (AMD EPYC).", "phonopy, phonon density of states from given force constants (9 atoms): 3 s on 4 vCPUs (AMD EPYC).", "phonopy, phonon dispersion from given force constants (9 atoms): 2 s on 4 vCPUs (AMD EPYC).", "Together these used 3.2 vCPU-hours."]}}